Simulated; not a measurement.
{"series": "Monolayers with Cu on the site of an anion", "what_changes": "the host", "about": "These values are gathered from the members' own records, and the series may have further members that aren't given here. A pair of members is compared in the methods that have both. The methods disagree on it if two put it in opposite orders, each by more than any stated margin, and it's otherwise too close to tell if one is within that margin. Signs are counted likewise. A percentage is null where the mean size is within the margin. Agreement between methods doesn't show that they're right.", "quantities": [{"quantity": "the neutral defect's formation energy, with every element from its own phase, in eV", "methods_and_checks": ["Plane-wave DFT, of single defects or pairs in free-standing monolayers, in cells of 72 to 252 sites at Γ, with no spin–orbit coupling. Each charge's lowest shape and spin was searched for, and charged cells are corrected to a lone defect. HSE06, r²SCAN+rVV10 and rev-vdW-DF2 are relaxed on their own lattices. The screened hybrid, whose exact exchange follows the sheet's screening, is a single point on HSE06's structure. X_Y is X on a site of Y, v a vacancy, ad an adatom and i an interstitial. The levels missed their lab check, by about 15% of the gap against 12 that were measured on substrates, and ordered those no better than chance. HSE06's type of doping was right in 24 of 26 cases. No formation energy was checked against a measurement."], "members": [{"member": "Cu_S in MoS₂", "HSE06": 3.38, "r²SCAN+rVV10": 3.8, "rev-vdW-DF2": 3.56}, {"member": "Cu_S in WS₂", "HSE06": 3.78, "r²SCAN+rVV10": 4.13, "rev-vdW-DF2": 3.86}, {"member": "Cu_Se in WSe₂", "HSE06": 3.51, "r²SCAN+rVV10": 3.78, "rev-vdW-DF2": 3.44}, {"member": "Cu_Se in MoSe₂", "HSE06": 3.22, "r²SCAN+rVV10": 3.57, "rev-vdW-DF2": 3.26}, {"member": "Cu_Te in MoTe₂", "HSE06": 2.7, "r²SCAN+rVV10": 3.0, "rev-vdW-DF2": 2.7}, {"member": "Cu_N in h-BN", "HSE06": 8.78, "r²SCAN+rVV10": 9.11, "rev-vdW-DF2": 8.43}, {"member": "Cu_Se in InSe", "note": "At the charge 0 the same atoms were 0.3 eV lower as another defect, in HSE06, which isn't counted.", "HSE06": 3.64, "r²SCAN+rVV10": 3.92, "rev-vdW-DF2": 3.31}, {"member": "Cu_S in HfS₂", "note": "A carrier spreads over the cell, so this value depends on the cell's size. In r²SCAN+rVV10 it moves by +0.16 eV from Γ to the zone's boundary.", "HSE06": 4.2, "r²SCAN+rVV10": 4.44, "rev-vdW-DF2": 3.7}, {"member": "Cu_S in ZrS₂", "note": "A carrier spreads over the cell, so this value depends on the cell's size. In r²SCAN+rVV10 it moves by +0.15 eV from Γ to the zone's boundary.", "HSE06": 3.92, "r²SCAN+rVV10": 4.21, "rev-vdW-DF2": 3.49}, {"member": "Cu_Se in HfSe₂", "note": "A carrier spreads over the cell, so this value depends on the cell's size. In r²SCAN+rVV10 it moves by +0.23 eV from Γ to the zone's boundary.", "HSE06": 3.74, "r²SCAN+rVV10": 3.94, "rev-vdW-DF2": 3.12}, {"member": "Cu_Se in ZrSe₂", "note": "A carrier spreads over the cell, so this value depends on the cell's size. In r²SCAN+rVV10 it moves by +0.23 eV from Γ to the zone's boundary.", "HSE06": 3.47, "r²SCAN+rVV10": 3.73, "rev-vdW-DF2": 2.93}, {"member": "Cu_Se in PtSe₂", "note": "The defect overlaps its images, so this value depends on the cell's size. In r²SCAN+rVV10 it moves by +0.18 eV from Γ to the zone's boundary.", "HSE06": 2.25, "r²SCAN+rVV10": 2.42, "rev-vdW-DF2": 2.13}, {"member": "Cu_S in SnS₂", "note": "At the charge 0 the same atoms were 1.1 eV lower as another defect, in HSE06, which isn't counted.", "HSE06": 2.94, "r²SCAN+rVV10": 3.34, "rev-vdW-DF2": 2.69}, {"member": "Cu_Se in SnSe₂", "note": "A carrier spreads over the cell, so this value depends on the cell's size. In r²SCAN+rVV10 it moves by +0.28 eV from Γ to the zone's boundary. At the charge 0 the same atoms were 0.8 eV lower as another defect, in HSE06, which isn't counted.", "HSE06": 2.29, "r²SCAN+rVV10": 2.7, "rev-vdW-DF2": 1.87}, {"member": "Cu_Se in PdSe₂", "HSE06": 2.75, "r²SCAN+rVV10": 2.8, "rev-vdW-DF2": 2.49}, {"member": "Cu_S in WSSe", "HSE06": 3.87, "r²SCAN+rVV10": 4.21, "rev-vdW-DF2": 3.92}], "agreement": {"margin": 0.1, "all methods": {"on_each_member's_sign": {"agree": 16, "disagree": 0}, "on_each_pair's_order": {"agree": 97, "disagree": 11, "too_close_to_tell": 12}}, "r²SCAN+rVV10 against HSE06": {"on_each_member's_sign": {"agree": 16, "disagree": 0}, "on_each_pair's_order": {"agree": 109, "disagree": 0, "too_close_to_tell": 11}, "mean_difference": 0.291, "mean_absolute_difference_as_percent_of_the_mean_size": 8.0, "mean_absolute_difference_in_changes_between_members_as_percent_of_their_mean_size": 8.4}, "rev-vdW-DF2 against HSE06": {"on_each_member's_sign": {"agree": 16, "disagree": 0}, "on_each_pair's_order": {"agree": 98, "disagree": 10, "too_close_to_tell": 12}, "mean_difference": -0.221, "mean_absolute_difference_as_percent_of_the_mean_size": 7.3, "mean_absolute_difference_in_changes_between_members_as_percent_of_their_mean_size": 22.7}}}, {"quantity": "the (+1/0) level, in eV above the middle of each method's own gap", "methods_and_checks": ["Plane-wave DFT, of single defects or pairs in free-standing monolayers, in cells of 72 to 252 sites at Γ, with no spin–orbit coupling. Each charge's lowest shape and spin was searched for, and charged cells are corrected to a lone defect. HSE06, r²SCAN+rVV10 and rev-vdW-DF2 are relaxed on their own lattices. The screened hybrid, whose exact exchange follows the sheet's screening, is a single point on HSE06's structure. X_Y is X on a site of Y, v a vacancy, ad an adatom and i an interstitial. The levels missed their lab check, by about 15% of the gap against 12 that were measured on substrates, and ordered those no better than chance. HSE06's type of doping was right in 24 of 26 cases. No formation energy was checked against a measurement."], "members": [{"member": "Cu_S in MoS₂", "note": "HSE06's gap is 2.22 eV.", "HSE06": -0.36, "screened hybrid": -0.34, "r²SCAN+rVV10": -0.35, "rev-vdW-DF2": -0.32}, {"member": "Cu_S in WS₂", "note": "HSE06's gap is 2.36 eV.", "HSE06": -0.36, "screened hybrid": -0.37, "r²SCAN+rVV10": -0.37, "rev-vdW-DF2": -0.36}, {"member": "Cu_Se in WSe₂", "note": "HSE06's gap is 2.08 eV.", "HSE06": -0.44, "screened hybrid": -0.43, "r²SCAN+rVV10": -0.43, "rev-vdW-DF2": -0.41}, {"member": "Cu_Se in MoSe₂", "note": "HSE06's gap is 1.98 eV.", "HSE06": -0.44, "screened hybrid": -0.41, "r²SCAN+rVV10": -0.41, "rev-vdW-DF2": -0.37}, {"member": "Cu_Te in MoTe₂", "note": "HSE06's gap is 1.57 eV.", "HSE06": -0.44, "screened hybrid": -0.4, "r²SCAN+rVV10": -0.41, "rev-vdW-DF2": -0.32}, {"member": "Cu_N in h-BN", "note": "HSE06's gap is 5.67 eV.", "HSE06": -1.36, "screened hybrid": -1.01, "r²SCAN+rVV10": -1.44, "rev-vdW-DF2": -1.42}, {"member": "Cu_Se in InSe", "note": "HSE06's gap is 2.27 eV. At the charge +1 the same atoms were 0.8 eV lower as another defect, in r²SCAN+rVV10's rough search, which isn't counted. At the charge 0 the same atoms were 0.3 eV lower as another defect, in HSE06, which isn't counted.", "HSE06": 0.02, "screened hybrid": -0.07, "r²SCAN+rVV10": -0.1, "rev-vdW-DF2": 0.09}, {"member": "Cu_S in HfS₂", "note": "HSE06's gap is 2.18 eV. A carrier spreads over the cell, so this is a shallow, band-like level whose depth is mostly set by the cell's size, above all in the screened hybrid. In r²SCAN+rVV10 it moves by +0.06 eV from Γ to the zone's boundary.", "HSE06": 0.84, "screened hybrid": 0.87, "r²SCAN+rVV10": 0.6, "rev-vdW-DF2": 0.41}, {"member": "Cu_S in ZrS₂", "note": "HSE06's gap is 2.05 eV. A carrier spreads over the cell, so this is a shallow, band-like level whose depth is mostly set by the cell's size, above all in the screened hybrid. In r²SCAN+rVV10 it moves by +0.06 eV from Γ to the zone's boundary.", "HSE06": 0.81, "screened hybrid": 0.81, "r²SCAN+rVV10": 0.59, "rev-vdW-DF2": 0.4}, {"member": "Cu_Se in HfSe₂", "note": "HSE06's gap is 1.36 eV. A carrier spreads over the cell, so this is a shallow, band-like level whose depth is mostly set by the cell's size, above all in the screened hybrid. In r²SCAN+rVV10 it moves by +0.06 eV from Γ to the zone's boundary.", "HSE06": 0.47, "screened hybrid": 0.48, "r²SCAN+rVV10": 0.3, "rev-vdW-DF2": 0.12}, {"member": "Cu_Se in ZrSe₂", "note": "HSE06's gap is 1.21 eV. A carrier spreads over the cell, so this is a shallow, band-like level whose depth is mostly set by the cell's size, above all in the screened hybrid. In r²SCAN+rVV10 it moves by +0.05 eV from Γ to the zone's boundary.", "HSE06": 0.43, "screened hybrid": 0.41, "r²SCAN+rVV10": 0.28, "rev-vdW-DF2": 0.1}, {"member": "Cu_Se in PtSe₂", "note": "HSE06's gap is 1.98 eV.", "HSE06": -0.2, "screened hybrid": -0.17, "r²SCAN+rVV10": -0.16, "rev-vdW-DF2": -0.1}, {"member": "Cu_S in SnS₂", "note": "HSE06's gap is 2.52 eV. At the charge +1, r²SCAN+rVV10 has another shape or spin than HSE06, and rev-vdW-DF2 starts from that. At the charge 0 the same atoms were 1.1 eV lower as another defect, in HSE06, which isn't counted.", "HSE06": 0.5, "screened hybrid": 0.45, "r²SCAN+rVV10": 0.36, "rev-vdW-DF2": 0.27}, {"member": "Cu_Se in SnSe₂", "note": "HSE06's gap is 1.52 eV. A carrier spreads over the cell, so this is a shallow, band-like level whose depth is mostly set by the cell's size, above all in the screened hybrid. In r²SCAN+rVV10 it moves by +0.20 eV from Γ to the zone's boundary. At the charge 0 the same atoms were 0.8 eV lower as another defect, in HSE06, which isn't counted.", "HSE06": 0.41, "screened hybrid": 0.43, "r²SCAN+rVV10": 0.22, "rev-vdW-DF2": 0.04}, {"member": "Cu_Se in PdSe₂", "note": "HSE06's gap is 2.21 eV.", "HSE06": -0.55, "screened hybrid": -0.6, "r²SCAN+rVV10": -0.6, "rev-vdW-DF2": -0.61}, {"member": "Cu_S in WSSe", "note": "HSE06's gap is 2.24 eV.", "HSE06": -0.31, "screened hybrid": -0.32, "r²SCAN+rVV10": -0.31, "rev-vdW-DF2": -0.3}], "agreement": {"margin": 0.1, "all methods": {"on_each_member's_sign": {"agree": 12, "disagree": 0, "too_close_to_tell": 4}, "on_each_pair's_order": {"agree": 95, "disagree": 0, "too_close_to_tell": 25}}, "screened hybrid against HSE06": {"on_each_member's_sign": {"agree": 15, "disagree": 0, "too_close_to_tell": 1}, "on_each_pair's_order": {"agree": 98, "disagree": 0, "too_close_to_tell": 22}, "mean_difference": 0.0194, "mean_absolute_difference_as_percent_of_the_mean_size": 9.7, "mean_absolute_difference_in_changes_between_members_as_percent_of_their_mean_size": 11.9}, "r²SCAN+rVV10 against HSE06": {"on_each_member's_sign": {"agree": 15, "disagree": 0, "too_close_to_tell": 1}, "on_each_pair's_order": {"agree": 98, "disagree": 0, "too_close_to_tell": 22}, "mean_difference": -0.0781, "mean_absolute_difference_as_percent_of_the_mean_size": 18.8, "mean_absolute_difference_in_changes_between_members_as_percent_of_their_mean_size": 17.0}, "rev-vdW-DF2 against HSE06": {"on_each_member's_sign": {"agree": 12, "disagree": 0, "too_close_to_tell": 4}, "on_each_pair's_order": {"agree": 96, "disagree": 0, "too_close_to_tell": 24}, "mean_difference": -0.112, "mean_absolute_difference_as_percent_of_the_mean_size": 33.8, "mean_absolute_difference_in_changes_between_members_as_percent_of_their_mean_size": 34.4}}}, {"quantity": "the (0/-1) level, in eV above the middle of each method's own gap", "methods_and_checks": ["Plane-wave DFT, of single defects or pairs in free-standing monolayers, in cells of 72 to 252 sites at Γ, with no spin–orbit coupling. Each charge's lowest shape and spin was searched for, and charged cells are corrected to a lone defect. HSE06, r²SCAN+rVV10 and rev-vdW-DF2 are relaxed on their own lattices. The screened hybrid, whose exact exchange follows the sheet's screening, is a single point on HSE06's structure. X_Y is X on a site of Y, v a vacancy, ad an adatom and i an interstitial. The levels missed their lab check, by about 15% of the gap against 12 that were measured on substrates, and ordered those no better than chance. HSE06's type of doping was right in 24 of 26 cases. No formation energy was checked against a measurement."], "members": [{"member": "Cu_S in MoS₂", "note": "HSE06's gap is 2.22 eV.", "HSE06": 0.59, "screened hybrid": 0.64, "r²SCAN+rVV10": 0.62, "rev-vdW-DF2": 0.67}, {"member": "Cu_S in WS₂", "note": "HSE06's gap is 2.36 eV.", "HSE06": 0.72, "screened hybrid": 0.73, "r²SCAN+rVV10": 0.72, "rev-vdW-DF2": 0.73}, {"member": "Cu_Se in WSe₂", "note": "HSE06's gap is 2.08 eV.", "HSE06": 0.53, "screened hybrid": 0.55, "r²SCAN+rVV10": 0.54, "rev-vdW-DF2": 0.58}, {"member": "Cu_Se in MoSe₂", "note": "HSE06's gap is 1.98 eV.", "HSE06": 0.38, "screened hybrid": 0.45, "r²SCAN+rVV10": 0.45, "rev-vdW-DF2": 0.51}, {"member": "Cu_Te in MoTe₂", "note": "HSE06's gap is 1.57 eV.", "HSE06": 0.17, "screened hybrid": 0.25, "r²SCAN+rVV10": 0.24, "rev-vdW-DF2": 0.36}, {"member": "Cu_N in h-BN", "note": "HSE06's gap is 5.67 eV.", "HSE06": 2.27, "screened hybrid": 2.4, "r²SCAN+rVV10": 1.83, "rev-vdW-DF2": 1.99}, {"member": "Cu_Se in InSe", "note": "HSE06's gap is 2.27 eV. At the charge 0 the same atoms were 0.3 eV lower as another defect, in HSE06, which isn't counted.", "HSE06": 0.79, "screened hybrid": 0.77, "r²SCAN+rVV10": 0.72, "rev-vdW-DF2": 0.78}, {"member": "Cu_S in HfS₂", "note": "No such level was found in or near the gap."}, {"member": "Cu_S in ZrS₂", "note": "No such level was found in or near the gap."}, {"member": "Cu_Se in HfSe₂", "note": "No such level was found in or near the gap."}, {"member": "Cu_Se in ZrSe₂", "note": "No such level was found in or near the gap."}, {"member": "Cu_Se in PtSe₂", "note": "HSE06's gap is 1.98 eV.", "HSE06": 0.49, "screened hybrid": 0.57, "r²SCAN+rVV10": 0.6, "rev-vdW-DF2": 0.66}, {"member": "Cu_S in SnS₂", "note": "HSE06's gap is 2.52 eV. At the charge 0 the same atoms were 1.1 eV lower as another defect, in HSE06, which isn't counted.", "HSE06": 1.01, "screened hybrid": 1.05, "r²SCAN+rVV10": 0.99, "rev-vdW-DF2": 0.83}, {"member": "Cu_Se in SnSe₂", "note": "HSE06's gap is 1.52 eV. A carrier spreads over the cell at one of the two charges, so this value depends on the cell's size. In r²SCAN+rVV10 it moves by -0.07 eV from Γ to the zone's boundary. At the charge -1, r²SCAN+rVV10 has another shape or spin than HSE06, and rev-vdW-DF2 starts from that. At the charge 0 the same atoms were 0.8 eV lower as another defect, in HSE06, which isn't counted.", "HSE06": 0.79, "screened hybrid": 0.77, "r²SCAN+rVV10": 0.74}, {"member": "Cu_Se in PdSe₂", "note": "HSE06's gap is 2.21 eV.", "HSE06": 0.29, "screened hybrid": 0.23, "r²SCAN+rVV10": 0.2, "rev-vdW-DF2": 0.21}, {"member": "Cu_S in WSSe", "note": "HSE06's gap is 2.24 eV.", "HSE06": 0.68, "screened hybrid": 0.69, "r²SCAN+rVV10": 0.68, "rev-vdW-DF2": 0.7}], "agreement": {"margin": 0.1, "all methods": {"on_each_member's_sign": {"agree": 12, "disagree": 0}, "on_each_pair's_order": {"agree": 47, "disagree": 1, "too_close_to_tell": 18}}, "screened hybrid against HSE06": {"on_each_member's_sign": {"agree": 12, "disagree": 0}, "on_each_pair's_order": {"agree": 52, "disagree": 0, "too_close_to_tell": 14}, "mean_difference": 0.0325, "mean_absolute_difference_as_percent_of_the_mean_size": 6.8, "mean_absolute_difference_in_changes_between_members_as_percent_of_their_mean_size": 11.9}, "r²SCAN+rVV10 against HSE06": {"on_each_member's_sign": {"agree": 12, "disagree": 0}, "on_each_pair's_order": {"agree": 50, "disagree": 0, "too_close_to_tell": 16}, "mean_difference": -0.0317, "mean_absolute_difference_as_percent_of_the_mean_size": 11.0, "mean_absolute_difference_in_changes_between_members_as_percent_of_their_mean_size": 25.9}, "rev-vdW-DF2 against HSE06": {"on_each_member's_sign": {"agree": 11, "disagree": 0}, "on_each_pair's_order": {"agree": 40, "disagree": 1, "too_close_to_tell": 14}, "mean_difference": 0.00909, "mean_absolute_difference_as_percent_of_the_mean_size": 15.2, "mean_absolute_difference_in_changes_between_members_as_percent_of_their_mean_size": 30.2}}}]}